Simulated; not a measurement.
{"formula": "CrP", "space_group": "Pnma", "property": "surface energy and work function", "of": {"face": "(1 0 1)", "termination": "P, with CrP at 0.63 Å beneath it as cut"}, "method": {"name": "r²SCAN on a slab", "program": "dft", "known_error": "In our r²SCAN tests on four faces of Fe and Ni, work functions were 0.25 to 1.0 eV too low, and Fe's mean surface energy matched measurement; other magnets' are untested."}, "notes": ["The slab was started in the crystal's magnetic order, and no other was tried at the face.", "The surface stress is rough: in our test on one face of a metal, it went from 0.8 to 1.9 N/m with the mesh and the thickness.", "The moments are sizes, for each element's outermost atoms, however deep those lie. Each is within a sphere whose radius is about 0.4 of its atom's shortest bond, so a change in that bond at the face changes the value by that alone.", "The cut breaks 21.5 Cr–P (2.43 to 2.44 Å) and 7.2 Cr–Cr (2.73 Å) bonds per nm², for the two new faces together.", "The slab is bare and stoichiometric. A learned potential (PET-OMat) chose its cut and starting positions, from which r²SCAN relaxed it. A reconstruction may have been missed, and no other thickness was tried.", "The remaining notes are on the crystal's structure and ground state.", "A non-collinear magnetic order, of which none was calculated, may be lower.", "r²SCAN can give a metal moments that are too large, or that the real one lacks, and can choose the wrong order."], "caution": "The crystal's structure or ground state is in some doubt; see the notes after the results.", "values": {"surface_energy_J_per_m2": 1.41, "work_function_eV": 5.22, "tensile_surface_stress_averaged_over_directions_N_per_m": 1.2, "outer_atoms_move_out_from_slab_middle_A": {"P": -0.01}, "moment_within_spheres_of_topmost_atoms_μB": {"Cr": 2.69}, "their_moment_within_spheres_in_the_crystal_μB": {"Cr": 2.32}}, "structure": {"cell": {"a": 5.367, "b": 3.481, "c": 5.962}, "sites": [["Cr", "4c", 0.0124, 0.25, 0.2078], ["P", "4c", 0.1995, 0.25, 0.5785]], "relaxed_in": "r²SCAN", "starting_structure": "a calculated one from the Materials Project", "slab": {"atoms": 24, "thickness_A": 12.0, "surface_cell": {"a": 3.48, "b": 8.02, "gamma": 90.0}}}, "ground_state": {"method": "r²SCAN", "program": "dft", "energy_above_hull_meV_per_atom": 0, "magnetic_order": "antiferromagnetic"}, "notes_on_the_results": {"notes": ["The remaining notes are on the crystal's structure and ground state.", "Learned potentials relaxed some other structures of this formula and put them higher, and DFT didn't calculate them, so one may still be lower."]}, "run_times": {"this_property": ["The learned potential PET-OMat, first guess at the structure, which DFT may not use (8 atoms): 12 s on 4 vCPUs (Intel Xeon).", "The learned potential PET-OMat, screening and relaxations of candidate slabs, 3 runs (at most 96 atoms): from 30 s (1 face) to 2.7 min (13 faces) on 16 vCPUs (AMD EPYC), summing to 3.7 min.", "r²SCAN relaxation in a fixed cell, 3 runs (spin-polarised, cell with vacuum): from 24 s (16 atoms, 77 k-points, 7 steps) to 49 s (16 atoms, 77 k-points, 5 steps) on 16 vCPUs (AMD EPYC), summing to 1.8 min.", "r²SCAN single point, 6 runs (spin-polarised): from 23 s (8 atoms, 2,080 k-points) to 74 s (8 atoms, 1,904 k-points) on 16 vCPUs, summing to 4.7 min.", "Together these used 2.7 vCPU-hours.", "These runs were for 3 cuts of its faces together."]}}